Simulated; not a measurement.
{"material": "YB₂ on 6H-SiC(000-1)", "family": "contacts to silicon carbide", "design": {"semiconductor": "6H-SiC", "face": "(000-1)", "contact": "YB2"}, "name": "YB₂ on 6H-SiC(000-1)", "semiconductor": "6H-SiC", "semiconductor_face": "(000-1)", "contact": "YB2", "contact_structure": "relaxed from COD 1510853", "contact_space_group": "P6/mmm", "spin": "none, so any magnetic order is left out", "terminating_element": null, "segregated_element": null, "method": "Periodic cells of alternating semiconductor and contact, each with two interfaces and its own orientation of the contact, which takes the strain. The learned potential PET-MAD chose each cell's endings and arrangement. Our DFT code then relaxed all but the semiconductor's middle in r²SCAN (PAW, 480 eV). A barrier joins r²SCAN's Fermi level to the bulk's HSE06 band edges through the electrostatic potential in that middle, with spin–orbit coupling in the valence edge. It is the named face's, and the interface energy is the mean of that face's and the opposite one's. The interface energy is against the bulk semiconductor and the strained contact, whose strain energy is the learned potential's, at the chemical potentials given, which are in the middle of any range that is left free, and against the pure element for any added atoms. That with no reservoir has each cell at the potentials that favour it least, of those that the two crystals allow. A relaxation has settled once its forces are under 0.12 eV/Å and the next step promises under 0.03 eV, or once they are under 0.35 eV/Å and two steps have gained under 0.03 eV.", "check_against_measurements": {"summary": "This method failed its comparison with measurements on such contacts. Against 8 published barriers of cleanly laid or reacted contacts on bare 6H-SiC, it was 0.39 eV off (root mean square), and 0.18 eV too high on average. Seven more, on oxygen-covered 3C-SiC, were 0.71 eV too low. Over all 15, the difference between two contacts was 0.51 eV off, which is worse than the 0.41 eV of predicting none, and had the right sign in only 12 of 23 pairs that differ by 0.2 eV or more. Most compounds, and interface energies, are unchecked. The calculated gaps are 0.11 to 0.14 eV under the measured ones in Hara's thesis (Kyoto University). So these values are this method's, and aren't known to be a real contact's.", "properties": {}}, "notes": ["with one cell, the barrier is that of the arrangement found, and another search could give a different one", "on this polar face the barrier is rough, as the potential's slope in the semiconductor's middle is followed in a straight line to the face", "every interface is clean and at 0 K; the search lets the outer 3 to 4 Å of each crystal mix, which for a reactive metal can take up most or all of the contact, as that may be only 11 Å thick", "the search is short and can miss the lowest arrangement, and the barriers have no image lowering or band bending", "the k-mesh is shifted to leave out the zone's centre, so states at a band's very edge aren't sampled; a negative barrier means that the Fermi level lies in the band, and its size is rough", "VASP supplied the band edges' small steps from the k-mesh to the true extrema, and the spin–orbit shift", "the search could add or remove outer atoms, so the element that meets the contact needn't be the one that usually ends this face"], "electron_barrier_eV": 1.92, "hole_barrier_eV": 0.99, "hse06_band_gap_eV": 2.91, "interface_energy_J_per_m2": 1.45, "interface_energy_with_no_reservoir_J_per_m2": 2.18, "values_are": "means over the cells", "cells_without_a_result": 0, "barrier_standard_error_eV": 0.27, "barrier_standard_error_is": "from the 0.27 eV by which such a contact's cells usually scatter", "chemical_potentials_against_the_elements_eV": {"Si": -0.36, "C": -0.36, "Y": -0.96, "B": -0.48}, "cells": [{"contact_face": "(0001)", "contact_strains_percent": [5.8, 5.8], "area_angstrom2": 73.8, "formula": "C81B42Si81Y28", "electron_barrier_eV": 1.92, "hole_barrier_eV": 0.99, "interface_energy_J_per_m2": 1.45, "rough_electron_barrier_at_the_opposite_face_eV": 1.57, "k_mesh": [4, 4, 1], "largest_force_eV_per_angstrom": 0.114, "relaxation_settled": true, "thickest_mixed_layer_angstrom": 0.0, "contact_atoms": 70, "contact_atoms_over_3.6_angstrom_from_the_semiconductors": 56, "structure_from_the_learned_potential": {"lattice_angstrom": [[9.23, 0.0, 0.0], [4.615, 7.993, 0.0], [-4.783, -1.677, 36.788]], "species": ["B", "B", "B", "B", "B", "B", "B", "B", "B", "B", "B", "B", "B", "B", "Y", "Y", "Y", "Y", "Y", "Y", "Y", "Si", "Si", "Si", "Si", "Si", "Si", "Si", "Si", "Si", "C", "C", "C", "C", "C", "C", "C", "C", "C", "Si", "Si", "Si", "Si", "Si", "Si", "Si", "Si", "Si", "C", "C", "C", "C", "C", "C", "C", "C", "C", "Si", "Si", "Si", "Si", "Si", "Si", "Si", "Si", "Si", "C", "C", "C", "C", "C", "C", "C", "C", "C", "Si", "Si", "Si", "Si", "Si", "Si", "Si", "Si", "Si", "C", "C", "C", "C", "C", "C", "C", "C", "C", "Si", "Si", "Si", "Si", "Si", "Si", "Si", "Si", "Si", "C", "C", "C", "C", "C", "C", "C", "C", "C", "Si", "Si", "Si", "Si", "Si", "Si", "Si", "Si", "Si", "C", "C", "C", "C", "C", "C", "C", "C", "C", "Si", "Si", "Si", "Si", "Si", "Si", "Si", "Si", "Si", "C", "C", "C", "C", "C", "C", "C", "C", "C", "Si", "Si", "Si", "Si", "Si", "Si", "Si", "Si", "Si", "C", "C", "C", "C", "C", "C", "C", "C", "C", "Si", "Si", "Si", "Si", "Si", "Si", "Si", "Si", "Si", "C", "C", "C", "C", "C", "C", "C", "C", "C", "Y", "Y", "Y", "Y", "Y", "Y", "Y", "B", "B", "B", "B", "B", "B", "B", "B", "B", "B", "B", "B", "B", "B", "Y", "Y", "Y", "Y", "Y", "Y", "Y", "B", "B", "B", "B", "B", "B", "B", "B", "B", "B", "B", "B", "B", "B", "Y", "Y", "Y", "Y", "Y", "Y", "Y"], "cartesian_positions_angstrom": [[11.153, 4.963, -14.878], [8.594, 7.223, -14.876], [6.581, 7.628, -14.876], [7.911, 3.874, -14.877], [12.508, 6.499, -14.877], [8.563, 1.933, -14.874], [9.219, 5.355, -14.873], [1.322, 1.552, -14.873], [5.26, 6.102, -14.873], [7.231, 0.421, -14.872], [2.594, 3.031, -14.871], [5.902, 4.257, -14.871], [5.316, 0.781, -14.87], [4.607, 2.692, -14.865], [3.814, 4.572, -13.096], [3.366, 1.073, -13.107], [6.619, 2.433, -13.088], [9.218, 0.024, -13.086], [7.241, 5.8, -12.988], [9.815, 3.412, -12.988], [10.597, 6.848, -12.988], [7.714, 4.353, -10.437], [9.137, 7.139, -10.429], [10.836, 4.511, -10.428], [6.138, 7.145, -10.431], [12.344, 7.094, -10.433], [9.202, 1.754, -10.432], [6.099, 1.679, -10.337], [4.722, 4.441, -10.338], [3.023, 1.87, -10.333], [7.652, 6.17, -9.83], [9.293, 3.552, -9.83], [10.74, 6.281, -9.826], [4.64, 6.227, -9.741], [1.516, 0.909, -9.743], [7.688, 0.862, -9.744], [6.2, 3.478, -9.738], [3.117, 3.632, -9.733], [4.527, 0.89, -9.725], [7.673, 6.202, -7.906], [10.76, 6.244, -7.904], [9.255, 3.552, -7.906], [4.622, 6.226, -7.861], [1.529, 0.891, -7.861], [7.696, 0.88, -7.862], [6.171, 3.527, -7.855], [3.091, 3.582, -7.852], [4.586, 0.89, -7.848], [9.229, 5.333, -7.289], [6.153, 5.314, -7.254], [6.142, 0.01, -7.252], [1.551, 2.673, -7.255], [7.72, 2.662, -7.254], [7.675, 7.975, -7.251], [12.297, 5.357, -7.251], [4.615, 2.668, -7.238], [4.616, 7.994, -7.231], [0.0, 0.001, -5.344], [1.542, 2.668, -5.354], [3.074, 5.34, -5.352], [3.072, -0.007, -5.352], [4.615, 2.666, -5.345], [6.156, 5.324, -5.354], [6.15, 0.002, -5.353], [7.704, 2.664, -5.354], [9.231, 5.33, -5.369], [7.689, 0.889, -4.719], [9.236, 3.557, -4.724], [10.763, 6.219, -4.724], [1.54, 0.89, -4.72], [3.077, 3.56, -4.722], [4.618, 6.216, -4.72], [4.61, 0.887, -4.721], [6.159, 3.548, -4.722], [7.693, 6.212, -4.724], [7.692, 0.888, -2.831], [9.23, 3.553, -2.831], [10.768, 6.217, -2.831], [1.538, 0.888, -2.831], [3.077, 3.553, -2.831], [4.615, 6.217, -2.831], [4.615, 0.888, -2.831], [6.153, 3.553, -2.831], [7.692, 6.217, -2.831], [6.153, 1.776, -2.204], [7.692, 4.441, -2.204], [9.23, 7.105, -2.204], [9.23, 1.776, -2.204], [10.768, 4.441, -2.204], [12.307, 7.105, -2.204], [3.077, 1.776, -2.204], [4.615, 4.441, -2.204], [6.153, 7.105, -2.204], [6.153, 1.776, -0.317], [7.692, 4.441, -0.317], [9.23, 7.105, -0.317], [9.23, 1.776, -0.317], [10.768, 4.441, -0.317], [12.307, 7.105, -0.317], [3.077, 1.776, -0.317], [4.615, 4.441, -0.317], [6.153, 7.105, -0.317], [0.0, 0.0, 0.307], [1.538, 2.664, 0.307], [3.077, 5.329, 0.307], [3.077, 0.0, 0.307], [4.615, 2.664, 0.307], [6.153, 5.329, 0.307], [6.153, 0.0, 0.307], [7.692, 2.664, 0.307], [9.23, 5.329, 0.307], [0.0, 0.0, 2.2], [1.538, 2.664, 2.2], [3.077, 5.329, 2.2], [3.077, 0.0, 2.2], [4.615, 2.664, 2.2], [6.153, 5.329, 2.2], [6.153, 0.0, 2.2], [7.692, 2.664, 2.2], [9.23, 5.329, 2.2], [6.153, 1.776, 2.831], [7.692, 4.441, 2.831], [9.23, 7.105, 2.831], [9.23, 1.776, 2.831], [10.768, 4.441, 2.831], [12.307, 7.105, 2.831], [3.077, 1.776, 2.831], [4.615, 4.441, 2.831], [6.153, 7.105, 2.831], [6.152, 1.772, 4.721], [7.692, 4.438, 4.718], [9.231, 7.102, 4.723], [9.229, 1.774, 4.725], [10.771, 4.44, 4.724], [12.306, 7.104, 4.724], [3.077, 1.773, 4.726], [4.615, 4.44, 4.72], [6.153, 7.104, 4.722], [7.687, 0.886, 5.352], [9.229, 3.554, 5.345], [10.769, 6.216, 5.356], [1.536, 0.885, 5.348], [3.081, 3.553, 5.349], [4.614, 6.215, 5.348], [4.618, 0.882, 5.351], [6.154, 3.551, 5.34], [7.692, 6.211, 5.344], [6.154, 3.545, 7.226], [7.694, 6.215, 7.234], [9.236, 3.554, 7.237], [4.605, 6.219, 7.241], [3.08, 3.552, 7.244], [4.619, 0.873, 7.246], [7.686, 0.881, 7.248], [10.773, 6.218, 7.253], [1.532, 0.886, 7.245], [10.77, 2.67, 7.835], [7.689, 7.981, 7.839], [4.628, 2.652, 7.844], [6.147, 5.322, 7.845], [7.692, 2.666, 7.851], [13.83, 7.988, 7.86], [9.232, 5.334, 7.866], [12.307, 5.33, 7.874], [10.772, 7.984, 7.895], [6.158, 5.328, 9.734], [7.679, 2.671, 9.745], [1.55, 2.655, 9.745], [4.614, 2.658, 9.745], [7.672, 7.981, 9.746], [9.234, 5.302, 9.773], [9.234, 0.022, 9.776], [3.106, 5.328, 9.79], [6.134, -0.004, 9.821], [1.531, 0.901, 10.28], [3.108, 3.526, 10.337], [9.265, 3.554, 10.382], [4.572, 0.85, 10.39], [7.662, 6.207, 10.421], [4.625, 6.24, 10.445], [7.679, 0.928, 10.451], [6.154, 3.54, 10.456], [10.786, 6.19, 10.496], [12.362, 7.393, 12.387], [9.07, 6.432, 12.441], [11.542, 4.109, 12.483], [5.161, 1.854, 12.491], [5.756, 5.18, 12.491], [8.347, 2.857, 12.511], [1.851, 0.59, 12.57], [10.357, 2.524, 14.285], [9.044, 0.978, 14.291], [3.127, 2.186, 14.291], [10.392, 7.882, 14.294], [4.393, 3.693, 14.297], [3.762, 5.565, 14.298], [5.082, 7.088, 14.3], [3.82, 0.272, 14.304], [9.66, 4.46, 14.308], [7.742, 4.83, 14.309], [7.086, 6.69, 14.316], [7.083, 1.351, 14.318], [11.015, 5.982, 14.322], [6.424, 3.313, 14.329], [1.803, 0.629, 16.217], [5.097, 1.781, 16.22], [8.388, 2.91, 16.221], [5.749, 5.199, 16.221], [2.444, 4.062, 16.219], [9.051, 6.349, 16.223], [12.348, 7.477, 16.223], [9.053, 1.011, 18.115], [3.116, 2.16, 18.11], [6.413, 3.297, 18.116], [3.777, 5.578, 18.114], [9.704, 4.439, 18.115], [7.073, 6.725, 18.116], [10.373, 7.867, 18.115], [5.101, 7.105, 18.116], [3.776, 0.255, 18.114], [7.072, 1.389, 18.117], [4.431, 3.679, 18.112], [10.366, 2.536, 18.112], [7.732, 4.819, 18.114], [11.026, 5.962, 18.118], [1.8, 0.642, 20.005], [5.089, 1.772, 20.006], [8.381, 2.913, 20.006], [5.758, 5.198, 20.005], [2.456, 4.064, 20.006], [9.049, 6.343, 20.004], [12.353, 7.476, 20.007]]}, "structure_relaxed_in_r2scan": {"lattice_angstrom": [[9.23, 0.0, 0.0], [4.615, 7.993, 0.0], [-4.788, -1.666, 36.757]], "species": ["B", "B", "B", "B", "B", "B", "B", "B", "B", "B", "B", "B", "B", "B", "Y", "Y", "Y", "Y", "Y", "Y", "Y", "Si", "Si", "Si", "Si", "Si", "Si", "Si", "Si", "Si", "C", "C", "C", "C", "C", "C", "C", "C", "C", "Si", "Si", "Si", "Si", "Si", "Si", "Si", "Si", "Si", "C", "C", "C", "C", "C", "C", "C", "C", "C", "Si", "Si", "Si", "Si", "Si", "Si", "Si", "Si", "Si", "C", "C", "C", "C", "C", "C", "C", "C", "C", "Si", "Si", "Si", "Si", "Si", "Si", "Si", "Si", "Si", "C", "C", "C", "C", "C", "C", "C", "C", "C", "Si", "Si", "Si", "Si", "Si", "Si", "Si", "Si", "Si", "C", "C", "C", "C", "C", "C", "C", "C", "C", "Si", "Si", "Si", "Si", "Si", "Si", "Si", "Si", "Si", "C", "C", "C", "C", "C", "C", "C", "C", "C", "Si", "Si", "Si", "Si", "Si", "Si", "Si", "Si", "Si", "C", "C", "C", "C", "C", "C", "C", "C", "C", "Si", "Si", "Si", "Si", "Si", "Si", "Si", "Si", "Si", "C", "C", "C", "C", "C", "C", "C", "C", "C", "Si", "Si", "Si", "Si", "Si", "Si", "Si", "Si", "Si", "C", "C", "C", "C", "C", "C", "C", "C", "C", "Y", "Y", "Y", "Y", "Y", "Y", "Y", "B", "B", "B", "B", "B", "B", "B", "B", "B", "B", "B", "B", "B", "B", "Y", "Y", "Y", "Y", "Y", "Y", "Y", "B", "B", "B", "B", "B", "B", "B", "B", "B", "B", "B", "B", "B", "B", "Y", "Y", "Y", "Y", "Y", "Y", "Y"], "cartesian_positions_angstrom": [[11.133, 4.934, -14.881], [8.6, 7.212, -14.88], [6.584, 7.641, -14.87], [7.897, 3.89, -14.876], [12.531, 6.498, -14.864], [8.561, 1.918, -14.869], [9.221, 5.355, -14.836], [1.321, 1.545, -14.852], [5.247, 6.084, -14.847], [7.228, 0.424, -14.846], [2.568, 3.029, -14.86], [5.91, 4.278, -14.867], [5.339, 0.778, -14.866], [4.611, 2.682, -14.841], [3.794, 4.543, -13.054], [3.398, 1.059, -13.063], [6.612, 2.467, -13.047], [9.224, 0.02, -13.026], [7.256, 5.82, -12.935], [9.787, 3.405, -12.93], [10.616, 6.822, -12.937], [7.724, 4.337, -10.446], [9.113, 7.134, -10.442], [10.846, 4.534, -10.441], [6.137, 7.149, -10.436], [12.343, 7.1, -10.434], [9.21, 1.751, -10.432], [6.086, 1.656, -10.362], [4.749, 4.442, -10.366], [3.01, 1.898, -10.363], [7.645, 6.157, -9.825], [9.307, 3.552, -9.828], [10.732, 6.294, -9.822], [4.639, 6.227, -9.731], [1.521, 0.91, -9.725], [7.69, 0.865, -9.73], [6.208, 3.464, -9.738], [3.124, 3.651, -9.732], [4.509, 0.888, -9.73], [7.668, 6.193, -7.904], [10.756, 6.254, -7.901], [9.264, 3.55, -7.904], [4.618, 6.228, -7.858], [1.53, 0.889, -7.855], [7.7, 0.882, -7.857], [6.176, 3.52, -7.86], [3.094, 3.593, -7.858], [4.574, 0.888, -7.856], [9.229, 5.332, -7.288], [6.148, 5.308, -7.251], [6.136, 0.018, -7.25], [1.559, 2.675, -7.25], [7.725, 2.662, -7.249], [7.672, 7.968, -7.246], [12.293, 5.363, -7.247], [4.614, 2.667, -7.24], [4.616, 7.995, -7.221], [0.0, 0.001, -5.341], [1.544, 2.669, -5.353], [3.07, 5.342, -5.352], [3.069, -0.01, -5.352], [4.615, 2.666, -5.348], [6.153, 5.323, -5.353], [6.148, 0.005, -5.353], [7.705, 2.665, -5.353], [9.23, 5.33, -5.369], [7.69, 0.889, -4.719], [9.236, 3.558, -4.724], [10.762, 6.222, -4.724], [1.54, 0.892, -4.719], [3.078, 3.56, -4.723], [4.616, 6.216, -4.719], [4.608, 0.887, -4.722], [6.159, 3.549, -4.723], [7.692, 6.211, -4.724], [7.692, 0.888, -2.831], [9.23, 3.553, -2.831], [10.768, 6.217, -2.831], [1.538, 0.888, -2.831], [3.077, 3.553, -2.831], [4.615, 6.217, -2.831], [4.615, 0.888, -2.831], [6.153, 3.553, -2.831], [7.692, 6.217, -2.831], [6.153, 1.776, -2.204], [7.692, 4.441, -2.204], [9.23, 7.105, -2.204], [9.23, 1.776, -2.204], [10.768, 4.441, -2.204], [12.307, 7.105, -2.204], [3.077, 1.776, -2.204], [4.615, 4.441, -2.204], [6.153, 7.105, -2.204], [6.153, 1.776, -0.317], [7.692, 4.441, -0.317], [9.23, 7.105, -0.317], [9.23, 1.776, -0.317], [10.768, 4.441, -0.317], [12.307, 7.105, -0.317], [3.077, 1.776, -0.317], [4.615, 4.441, -0.317], [6.153, 7.105, -0.317], [0.0, 0.0, 0.307], [1.538, 2.664, 0.307], [3.077, 5.329, 0.307], [3.077, 0.0, 0.307], [4.615, 2.664, 0.307], [6.153, 5.329, 0.307], [6.153, 0.0, 0.307], [7.692, 2.664, 0.307], [9.23, 5.329, 0.307], [0.0, 0.0, 2.2], [1.538, 2.664, 2.2], [3.077, 5.329, 2.2], [3.077, 0.0, 2.2], [4.615, 2.664, 2.2], [6.153, 5.329, 2.2], [6.153, 0.0, 2.2], [7.692, 2.664, 2.2], [9.23, 5.329, 2.2], [6.153, 1.776, 2.831], [7.692, 4.441, 2.831], [9.23, 7.105, 2.831], [9.23, 1.776, 2.831], [10.768, 4.441, 2.831], [12.307, 7.105, 2.831], [3.077, 1.776, 2.831], [4.615, 4.441, 2.831], [6.153, 7.105, 2.831], [6.154, 1.772, 4.72], [7.694, 4.438, 4.717], [9.231, 7.101, 4.722], [9.23, 1.775, 4.724], [10.772, 4.438, 4.724], [12.307, 7.104, 4.723], [3.078, 1.772, 4.725], [4.616, 4.438, 4.72], [6.153, 7.103, 4.721], [7.689, 0.887, 5.353], [9.23, 3.555, 5.347], [10.77, 6.214, 5.355], [1.536, 0.883, 5.346], [3.084, 3.551, 5.35], [4.615, 6.213, 5.347], [4.62, 0.88, 5.349], [6.156, 3.549, 5.342], [7.691, 6.208, 5.345], [6.156, 3.541, 7.226], [7.694, 6.214, 7.232], [9.243, 3.555, 7.237], [4.605, 6.216, 7.237], [3.082, 3.545, 7.243], [4.62, 0.867, 7.242], [7.691, 0.879, 7.246], [10.775, 6.216, 7.251], [1.536, 0.884, 7.24], [10.774, 2.667, 7.838], [7.691, 7.977, 7.841], [4.634, 2.643, 7.852], [6.145, 5.316, 7.85], [7.7, 2.668, 7.855], [13.832, 7.984, 7.859], [9.233, 5.338, 7.874], [12.307, 5.325, 7.876], [10.777, 7.98, 7.895], [6.155, 5.322, 9.728], [7.685, 2.675, 9.74], [1.558, 2.646, 9.744], [4.615, 2.647, 9.744], [7.665, 7.973, 9.74], [9.236, 5.295, 9.774], [9.245, 0.021, 9.767], [3.109, 5.313, 9.786], [6.138, -0.002, 9.817], [1.533, 0.894, 10.286], [3.12, 3.513, 10.352], [9.283, 3.56, 10.402], [4.573, 0.826, 10.408], [7.648, 6.198, 10.434], [4.619, 6.235, 10.457], [7.686, 0.937, 10.458], [6.161, 3.533, 10.477], [10.798, 6.188, 10.518], [12.365, 7.377, 12.315], [9.07, 6.476, 12.391], [11.502, 4.117, 12.446], [5.152, 1.887, 12.462], [5.775, 5.201, 12.458], [8.328, 2.845, 12.483], [1.848, 0.614, 12.563], [10.346, 2.55, 14.258], [9.013, 0.962, 14.286], [3.134, 2.205, 14.285], [10.402, 7.898, 14.27], [4.375, 3.723, 14.282], [3.745, 5.56, 14.286], [5.064, 7.104, 14.289], [3.832, 0.303, 14.296], [9.628, 4.485, 14.301], [7.751, 4.851, 14.285], [7.073, 6.686, 14.304], [7.084, 1.334, 14.314], [11.013, 6.004, 14.324], [6.421, 3.333, 14.327], [1.798, 0.64, 16.202], [5.099, 1.794, 16.21], [8.381, 2.919, 16.216], [5.743, 5.205, 16.219], [2.436, 4.078, 16.212], [9.044, 6.363, 16.217], [12.338, 7.484, 16.211], [9.044, 1.012, 18.096], [3.105, 2.167, 18.092], [6.404, 3.305, 18.098], [3.762, 5.583, 18.094], [9.689, 4.447, 18.097], [7.055, 6.735, 18.098], [10.36, 7.875, 18.098], [5.104, 7.119, 18.1], [3.779, 0.271, 18.097], [7.074, 1.396, 18.097], [4.426, 3.689, 18.09], [10.368, 2.545, 18.09], [7.732, 4.825, 18.096], [11.026, 5.974, 18.105], [1.797, 0.653, 19.993], [5.082, 1.78, 19.992], [8.373, 2.921, 19.988], [5.756, 5.202, 19.988], [2.452, 4.075, 19.988], [9.042, 6.354, 19.984], [12.348, 7.481, 19.992]]}}], "notes_on_the_results": {"notes": ["the search could add or remove atoms at the chemical potentials given, as if from a reservoir, and the interface energy includes what that gained; had the two crystals been their only source, with pure elements left over, the same cells would give 2.18 J/m², or less if those elements reacted in turn"]}, "run_times": ["structure search with the learned potential PET-MAD, 7 runs (84 to 243 atoms): 358 to 1,266 s each on 16 vCPUs (AMD EPYC).", "r²SCAN relaxation in our DFT code (232 atoms): 227 s on 16 vCPUs (Intel Xeon).", "r²SCAN single point in our DFT code (232 atoms): 986 s on 16 vCPUs (Intel Xeon)."]}